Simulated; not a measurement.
{"formula": "FePt3Al", "space_group": "C2/c", "property": "plasma frequency and Fermi velocity", "method": {"name": "r²SCAN", "program": "The DFT code and BoltzTraP2 26.3.1", "known_error": "In our tests on 28 metals, its plasma frequencies missed the measured ones by 13% in the median and were mostly too high, most of all in the magnets Fe and FeSn, at 1.7 and 2.6 times the measured."}, "notes": ["BoltzTraP2 interpolated the bands from 1192 irreducible k-points. The sums over the Fermi surface are at 300 K, without spin–orbit coupling. The plasma frequency is Drude's, unscreened. All electrons are taken to have one mean free path λ, which isn't calculated. Correlations that make electrons heavier are left out.", "These are the figures of the magnetic order that is given, and can change much with that order.", "The remaining notes are on the crystal's structure and ground state.", "r²SCAN puts the magnetic metals Cr, Fe and Co too low in energy beside many of their compounds, so one that has been made can seem unstable, most of all where that element is among its competing phases.", "r²SCAN can give a metal moments that are too large, or that the real one lacks, and can choose the wrong order."], "values": {"plasma_frequency_eV": 4.79, "rms_fermi_velocity_1e5_m_per_s": 5.46, "resistivity_times_mean_free_path_1e-16_ohm_m2": 14.0, "lowest_plasma_frequency_eV": 4.2, "highest_plasma_frequency_eV": 5.42, "resistivity_times_mean_free_path_along_best_axis_1e-16_ohm_m2": 10.9, "resistivity_times_mean_free_path_along_worst_axis_1e-16_ohm_m2": 18.8, "spin_polarisation_of_current_percent": 60}, "structure": {"cell": {"a": 4.472, "b": 14.823, "c": 4.471, "beta": 102.26}, "sites": [["Fe", "4e", 0, 0.1467, 0.25], ["Pt", "4e", 0, 0.5619, 0.25], ["Pt", "4e", 0, 0.7507, 0.25], ["Pt", "4e", 0, 0.9407, 0.25], ["Al", "4e", 0, 0.3521, 0.25]], "relaxed_in": "r²SCAN", "starting_structure": "a calculated one from the Alexandria database"}, "ground_state": {"method": "r²SCAN", "program": "dft", "energy_above_hull_meV_per_atom": 52, "magnetic_order": "ferromagnetic"}, "notes_on_the_results": {"notes": ["The plasma frequency is 5.42 eV at 4° from [10−1], 4.67 at 4° from [101] and 4.20 along b, with a root mean square of 4.79.", "The resistivity times λ is 10.9 × 10⁻¹⁶ Ω m² along [10−1], 14.4 along [101] and 18.8 along b, with a harmonic mean of 14.0.", "The mean plasma frequency is 4.28 eV for the majority spin and 2.15 eV for the minority spin, which add in squares. In these sums the two spins have 0.15 and 0.27 states per eV and atom, with root-mean-square velocities of 8.11 and 3.07 × 10⁵ m/s. With one relaxation time, the current's spin polarisation is 60%, in favour of the majority spin."]}, "run_times": {"this_property": ["r²SCAN single point with band energies, 7 runs (10 atoms, 675 k-points, spin-polarised): from 36 s (bands at 397 k-points) to 48 s (bands at 453 k-points) on 16 vCPUs (AMD EPYC), summing to 5.0 min.", "BoltzTraP2, band interpolation and Boltzmann transport, 3 runs (10 atoms, 12 bands): from 21 s (182 irreducible k-points) to 27 s (1,192 irreducible k-points) on 4 vCPUs (AMD EPYC), summing to 72 s.", "Together these used 84 vCPU-minutes."]}}